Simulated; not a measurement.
{"formula": "Nb3V3Pt2", "space_group": "R32", "property": "electric field gradients and quadrupole couplings", "method": {"name": "r²SCAN", "program": "dft", "known_error": "These runs use the DFT code's usual PAW data, as the ground state did."}, "notes": ["The gradients are for atoms at rest. Vzz is the tensor's principal value of largest size. A coupling is the size of eQVzz/h, for the isotope's tabulated quadrupole moment Q (Stone, IAEA, INDC(NDS)-0833, 2021).", "Spin–orbit coupling is left out, which can move the gradients at and beside Pt. In our tests it moved some heavy elements' by next to nothing, and Bi's in Bi₂Se₃ by over half.", "We haven't compared a gradient at Pt with measurement, so the known error doesn't cover it.", "The remaining notes are on the crystal's structure and ground state.", "A non-collinear magnetic order, of which none was calculated, may be lower.", "r²SCAN can give a metal moments that are too large, or that the real one lacks, and can choose the wrong order."], "caution": "Some of these results are doubtful; see the notes after them.", "values": {"sites": {"Nb": {"Vzz_1e21_V_per_m2": 7.48, "asymmetry": 0.05, "isotope": "93Nb", "quadrupole_coupling_size_MHz": 57.9, "highest_NQR_line_MHz": 9.65}, "V": {"Vzz_1e21_V_per_m2": 1.64, "asymmetry": 0.19, "isotope": "51V", "quadrupole_coupling_size_MHz": 2.07, "highest_NQR_line_MHz": 0.441}, "Pt": {"Vzz_1e21_V_per_m2": 0.39, "asymmetry": 0.79, "Vzz_axis": "at 32° to its shortest bond (to Nb)"}}}, "structure": {"cell": {"a": 7.058, "c": 8.715}, "sites": [["Nb", "9d", 0.2569, 0, 0], ["V", "9e", 0.7583, 0, 0.5], ["Pt", "6c", 0, 0, 0.2488]], "relaxed_in": "r²SCAN", "starting_structure": "a calculated one from the Open Quantum Materials Database"}, "ground_state": {"method": "r²SCAN", "program": "dft", "energy_above_hull_meV_per_atom": 29, "magnetic_order": "ferrimagnetic"}, "notes_on_the_results": {"notes": ["By Löwdin's projections in the DFT code, Pt's d orbitals hold 8.77 electrons, and dxy + dx²−y² − (dxz + dyz)/2 − dz² is +0.01, with z along the axis of Vzz. These counts move charge from anions to cations, so they compare only between sites with like neighbours, and to about 0.03 electron. A positive imbalance makes Vzz more positive, but uneven p orbitals, which aren't counted, often outweigh it.", "The gradient at Pt is what is left of large parts that cancel.", "At Nb and V, a coarser mesh of k-points may change the gradient by up to a quarter, or by 0.04 × 10²¹ V/m² where it is small.", "The gradients are those of the magnetic state, whose order, uneven filling of the orbitals or slight distortion can give a site a gradient or an asymmetry that the structure's symmetry forbids. Where it makes a site's atoms differ, the largest is given. Vzz runs from +1.32 to +1.64 at V. An NQR line leaves out the hyperfine field of that order, which would split it."]}, "run_times": {"this_property": ["r²SCAN single point with electric field gradients (8 atoms, 3,072 k-points, spin-polarised): 6.8 min on 16 vCPUs (Intel Xeon).", "r²SCAN single point with electric field gradients on a coarser k-mesh as a check (8 atoms, 1,458 k-points, spin-polarised): 97 s on 16 vCPUs (Intel Xeon).", "r²SCAN single point (8 atoms, 700 k-points, spin-polarised): 1.8 min on 16 vCPUs (AMD EPYC).", "Together these used 2.7 vCPU-hours."]}}